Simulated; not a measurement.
{"formula": "BaGa2As2", "space_group": "P2/m", "property": "spin–orbit splittings at the band edges", "method": {"name": "r²SCAN with spin–orbit coupling", "program": "dft", "known_error": "In our tests on 11 semiconductors with no atom heavier than tellurium, r²SCAN's split-off energies were typically 5% under the measured ones (in Carrier and Wei, arXiv:cond-mat/0403409), while its gaps are usually too narrow, and its spin splittings have had only one test against measurement (Sakano et al., arXiv:1205.3005)."}, "notes": ["The bands, and so the gap, were made self-consistent with spin–orbit coupling, with no atom moved.", "The crystal has an inversion, which with time reversal keeps every level twofold, so no band's spins are split.", "Coordinates of k are in the reciprocal axes of the conventional cell."], "caution": "The crystal's structure or ground state is in some doubt; see the notes after the results.", "structure": {"cell": {"a": 9.833, "b": 4.101, "c": 12.779, "beta": 96.05}, "sites": [["Ba", "1a", 0, 0, 0], ["Ba", "1g", 0.5, 0, 0.5], ["Ba", "2n", 0.1942, 0.5, 0.2807], ["Ga", "2m", 0.1063, 0, 0.5654], ["Ga", "2m", 0.4032, 0, 0.0527], ["Ga", "2n", 0.2039, 0.5, 0.8267], ["Ga", "2n", 0.3943, 0.5, 0.7234], ["As", "2m", 0.0655, 0, 0.7595], ["As", "2m", 0.4545, 0, 0.2495], ["As", "2n", 0.2532, 0.5, 0.0228], ["As", "2n", 0.2555, 0.5, 0.5427]], "relaxed_in": "r²SCAN+rVV10", "starting_structure": "a guess, made by putting other elements into another crystal's structure, and relaxing or resizing it with learned potentials"}, "values": {"r²SCAN_gap_without_the_coupling_eV": 0.31, "r²SCAN_gap_with_the_coupling_eV": 0.31, "valence_top_at": "zone-boundary point k = (0.5, 0, −0.5)", "conduction_bottom_at": "zone-boundary point k = (0.5, 0, −0.5)", "valence_spin_splitting_meV": 0, "valence_spin_splitting_coefficient_α_eV_Å": 0, "conduction_spin_splitting_meV": 0, "conduction_spin_splitting_coefficient_α_eV_Å": 0}, "ground_state": {"method": "r²SCAN+rVV10", "program": "dft", "energy_above_hull_meV_per_atom": 24, "magnetic_order": "none"}, "notes_on_the_results": {"notes": ["Without the coupling, neither edge is a threefold level that lies clear of the other bands, so no split-off energy is given.", "The remaining notes are on the crystal's structure and ground state.", "The crystal lies 24 meV per atom above another structure of this formula, a measured one (COD 4316405) in space group P2_1/c.", "In r²SCAN+rVV10, a gap as narrow as this crystal's is often half the real one, or less."]}, "run_times": {"this_property": ["r²SCAN single point (20 atoms, 20 k-points): 14 s on 4 vCPUs (AMD EPYC).", "r²SCAN single point (20 atoms, 84 k-points): 14 s on 16 vCPUs (AMD EPYC).", "r²SCAN single point with band energies, 2 runs (20 atoms, 48 k-points): 19 s (bands at 41 k-points) and 32 s (bands at 109 k-points) on 16 vCPUs (AMD EPYC).", "r²SCAN+SOC single point with band energies (20 atoms, 30 k-points, with a search for the band edges over many further k-points): 42 s on 16 vCPUs (AMD EPYC).", "Together these used 29 vCPU-minutes."]}}